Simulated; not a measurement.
{"material": "amorphous Si₄₉N₂₀H₁₇C₁₄ at 2.000 g/cm³", "family": "covalent amorphous films", "design": {"base": "Si", "second": "C", "second_percent": 14, "third": "H", "third_percent": 17, "fourth": "N", "fourth_percent": 20, "packing": 79}, "nominal_atomic_percent": {"C": 14.0, "H": 17.0, "N": 20.0, "Si": 49.0}, "method": "One cell of this glass, which learned potentials quenched from the melt and DFT then relaxed. One cell's values scatter about the glass's. Springs hindered gas molecules from forming while it was hot, and where there is Si they also hinder any O from bonding to C or H. The density is an input. So fast a quench leaves far more dangling bonds than a real film has, and the composition may really crystallise or unmix. VASP then calculated the cells in r²SCAN+rVV10 at one k-point, without spin. A cell counts as relaxed if no force is over 0.15 eV/Å. A learned potential proposes how the ions follow a strain or a field, and directions in which it slides are pinned. That can leave one cell's modulus a fifth too high. The moduli are Voigt's averages, an upper bound. Neighbours are counted within 0.4 Å of the sum of their covalent radii but not across four-membered rings, and their means are over the atoms other than hydrogen. The mean bond length averages each kind of bond's median, and leaves out bonds to hydrogen. The formation energy is from the elements' crystals and molecules, whose runs had their own cutoff and k-meshes, with no correction. The electrons' responses are plain r²SCAN's. The spectrum is of independent electrons on a finer mesh, with the empty bands raised by HSE06's shift. The index is at 633 nm, from ε∞ in a finite field, with that spectrum's dispersion. A defect's absorption can pull a cell's index below √ε∞.", "check_against_measurements": {"summary": "Against measurements on deposited films, at their measured densities, this method's mean error, and its root-mean-square error in a change, were: Young's modulus 15% high and 31% (9 cases, and 4 with no value); index 31% high and 76% (10 cases, and 7 with no value); dielectric constant κ 4% low and 23% (13 cases, and 1 with no value). Over amorphous materials of all sorts, they were 1% high and 2% for 50 bond lengths, and 1% high and 13% for 53 coordination numbers. The index did no better than predicting no change. No formation energy or thermal conductivity was compared.", "properties": {"Young's modulus": {"bar": "missed, with an error in a change of 31%, against a bar of 22% and 143% for predicting no change", "least_change_taken_as_resolved": "37%"}, "dielectric constant κ": {"bar": "missed, with an error in a change of 23%, against a bar of 15% and 40% for predicting no change", "least_change_taken_as_resolved": "27%"}, "mean bond length": {"bar": "missed, with an error in a change of 2.7% among films, against a bar of 2% and 22% for predicting no change", "least_change_taken_as_resolved": "4%"}, "mean coordination number": {"bar": "missed, with an error in a change of 13% (15% among films), against a bar of 10% and 69% for predicting no change", "least_change_taken_as_resolved": "17%"}}, "failed": {"refractive index": "an error in a change of 76%, against a bar of 3.5% and 18% for predicting no change"}}, "atoms_in_the_cell": {"C": 16, "H": 19, "N": 23, "Si": 56}, "density_g_per_cm3": 2.0, "youngs_modulus_gpa": 86.03, "mean_coordination": 3.653, "mean_bond_length_angstrom": 1.934, "formation_energy_ev_per_atom": -0.217, "pressure_gpa": -3.297, "bulk_modulus_gpa": 45.689, "shear_modulus_gpa": 36.263, "hse06_gap_between_levels_at_gamma_ev": 0.907, "failures": ["It gave no response to a field. Its Born charges missed their sum rule by over 0.1 e an atom, as a stalled run's can, and it is left out."], "structure_from_the_learned_potential": {"cubic_cell_side_angstrom": 12.048, "positions_angstrom": {"C": [[10.318, 4.952, 0.357], [7.535, 8.186, 9.021], [1.443, 4.758, 11.941], [7.57, 2.18, 8.255], [0.466, 9.479, 11.81], [7.224, 4.953, 0.739], [9.046, 2.41, 1.221], [8.799, 7.423, 11.689], [3.472, 0.226, 9.396], [6.716, 2.515, 11.154], [4.53, 4.988, 10.773], [11.141, 0.108, 10.335], [5.485, 0.175, 0.525], [8.047, 11.741, 2.451], [8.493, 10.97, 7.707], [7.698, 5.126, 10.092]], "H": [[2.913, 5.56, 8.609], [10.091, 3.547, 7.832], [8.114, 5.922, 7.41], [0.694, 6.052, 4.17], [3.763, 2.539, 3.428], [7.275, 9.661, 11.394], [5.906, 7.927, 6.754], [5.226, 5.178, 8.041], [0.384, 6.248, 8.18], [3.841, 5.692, 4.026], [5.499, 9.553, 1.19], [0.664, 8.903, 7.581], [3.053, 2.745, 8.145], [2.343, 11.785, 6.845], [11.087, 1.442, 5.549], [3.592, 7.755, 2.744], [5.585, 6.451, 2.557], [5.636, 3.226, 6.529], [11.871, 8.967, 0.489]], "N": [[6.482, 2.308, 2.137], [11.926, 6.992, 10.748], [10.807, 0.043, 1.218], [4.565, 9.857, 10.807], [3.364, 5.431, 1.476], [1.318, 0.088, 11.885], [5.242, 10.139, 7.985], [9.542, 2.619, 10.333], [6.426, 11.895, 9.753], [4.624, 7.544, 9.035], [5.859, 0.664, 6.416], [2.9, 7.392, 11.265], [9.997, 6.573, 9.178], [5.497, 0.226, 3.664], [11.779, 4.23, 9.724], [11.745, 2.46, 12.023], [0.153, 6.853, 1.604], [3.151, 10.653, 1.218], [1.507, 2.097, 10.143], [1.021, 11.031, 2.403], [10.073, 9.351, 9.897], [5.887, 7.384, 11.437], [8.433, 0.192, 11.668]], "Si": [[2.04, 11.708, 8.308], [5.616, 10.949, 6.432], [4.316, 5.795, 9.026], [8.29, 6.367, 8.806], [8.695, 9.969, 2.487], [6.187, 5.633, 11.325], [8.666, 5.557, 11.725], [1.497, 10.697, 0.742], [4.681, 10.524, 0.432], [10.181, 7.716, 10.484], [10.742, 7.539, 2.484], [7.3, 3.066, 0.798], [8.496, 0.097, 4.31], [1.155, 9.583, 8.818], [5.958, 2.099, 7.467], [5.81, 8.458, 8.128], [2.671, 11.568, 2.741], [4.441, 8.11, 10.676], [4.931, 11.036, 9.48], [8.755, 9.584, 8.765], [9.388, 0.696, 10.303], [3.089, 5.699, 11.828], [10.085, 5.049, 2.388], [10.784, 2.983, 9.006], [2.539, 0.919, 10.96], [11.784, 0.715, 11.984], [6.316, 0.551, 2.16], [0.731, 3.398, 10.941], [0.29, 1.151, 9.178], [7.993, 10.554, 5.993], [8.664, 7.835, 1.49], [10.456, 9.539, 3.921], [7.63, 5.652, 2.442], [6.438, 1.142, 4.844], [7.313, 8.259, 10.946], [4.121, 1.97, 8.839], [9.401, 2.899, 3.047], [4.5, 10.922, 4.221], [11.533, 10.321, 10.276], [4.102, 6.364, 2.731], [4.122, 1.611, 0.408], [9.121, 0.536, 1.165], [4.891, 3.065, 10.802], [7.808, 3.171, 9.783], [11.573, 5.882, 9.306], [2.895, 2.041, 2.324], [7.072, 3.122, 3.63], [6.749, 0.617, 11.264], [10.186, 3.137, 0.003], [7.853, 0.394, 8.683], [11.97, 5.892, 0.175], [10.583, 1.148, 4.177], [2.02, 4.267, 1.694], [0.328, 5.515, 2.834], [1.382, 8.206, 10.762], [11.442, 11.46, 2.767]]}}, "structure_relaxed_by_dft": {"cubic_cell_side_angstrom": 12.048, "positions_angstrom": {"C": [[10.315, 4.921, 0.348], [7.551, 8.16, 9.022], [1.413, 4.773, 11.994], [7.567, 2.17, 8.243], [0.501, 9.516, 11.765], [7.248, 4.933, 0.756], [9.04, 2.354, 1.181], [8.804, 7.384, 11.724], [3.475, 0.196, 9.418], [6.716, 2.497, 11.155], [4.51, 4.972, 10.813], [11.167, 0.101, 10.331], [5.481, 0.179, 0.533], [8.082, 11.726, 2.435], [8.514, 10.972, 7.688], [7.679, 5.097, 10.084]], "H": [[2.877, 5.559, 8.663], [10.155, 3.52, 7.796], [8.123, 5.918, 7.391], [0.492, 6.231, 4.194], [3.781, 2.607, 3.417], [7.319, 9.656, 11.386], [5.919, 7.851, 6.761], [5.196, 5.128, 8.072], [0.395, 6.256, 8.189], [3.903, 5.869, 4.054], [5.537, 9.529, 1.152], [0.717, 8.89, 7.541], [3.057, 2.699, 8.143], [2.301, 11.81, 6.86], [11.138, 1.566, 5.48], [3.142, 7.811, 2.823], [5.351, 6.927, 2.408], [5.576, 3.18, 6.541], [11.866, 9.058, 0.464]], "N": [[6.492, 2.291, 2.154], [11.931, 6.988, 10.755], [10.819, 0.012, 1.22], [4.575, 9.844, 10.8], [3.292, 5.496, 1.542], [1.345, 0.106, 11.93], [5.271, 10.105, 7.968], [9.556, 2.61, 10.315], [6.428, 11.88, 9.74], [4.629, 7.524, 9.05], [5.921, 0.603, 6.427], [2.902, 7.382, 11.261], [9.99, 6.541, 9.212], [5.554, 0.176, 3.669], [11.797, 4.222, 9.743], [11.75, 2.433, 12.021], [0.056, 6.952, 1.602], [3.167, 10.638, 1.226], [1.529, 2.095, 10.173], [1.028, 11.002, 2.407], [10.072, 9.329, 9.904], [5.901, 7.368, 11.428], [8.436, 0.162, 11.636]], "Si": [[2.049, 11.698, 8.326], [5.704, 10.884, 6.401], [4.294, 5.782, 9.052], [8.281, 6.339, 8.802], [8.672, 9.925, 2.383], [6.184, 5.612, 11.349], [8.662, 5.519, 11.707], [1.518, 10.698, 0.752], [4.693, 10.513, 0.436], [10.162, 7.699, 10.507], [10.84, 8.129, 2.215], [7.303, 3.044, 0.793], [8.55, 0.069, 4.306], [1.171, 9.546, 8.8], [5.952, 2.054, 7.453], [5.825, 8.417, 8.124], [2.699, 11.471, 2.81], [4.452, 8.099, 10.684], [4.95, 11.008, 9.465], [8.77, 9.57, 8.735], [9.398, 0.678, 10.279], [3.07, 5.694, 11.876], [10.019, 4.99, 2.358], [10.801, 2.986, 9.013], [2.564, 0.905, 10.984], [11.799, 0.692, 11.99], [6.345, 0.521, 2.168], [0.741, 3.396, 10.977], [0.314, 1.152, 9.199], [8.161, 10.359, 5.946], [8.672, 7.747, 1.563], [10.357, 9.633, 3.988], [7.66, 5.666, 2.487], [6.492, 1.058, 4.851], [7.332, 8.247, 10.951], [4.126, 1.939, 8.852], [9.452, 2.867, 2.979], [4.746, 10.675, 4.103], [11.534, 10.308, 10.242], [3.951, 6.565, 2.742], [4.119, 1.624, 0.464], [9.129, 0.5, 1.136], [4.882, 3.054, 10.843], [7.797, 3.152, 9.773], [11.574, 5.871, 9.313], [2.842, 2.049, 2.388], [7.104, 3.07, 3.652], [6.75, 0.604, 11.251], [10.193, 3.108, 12.046], [7.86, 0.38, 8.641], [11.936, 5.903, 0.203], [10.611, 1.188, 4.136], [1.952, 4.332, 1.777], [0.167, 5.66, 2.859], [1.383, 8.19, 10.774], [11.474, 11.486, 2.799]]}}, "run_times": ["melt and quenches on learned NEPs in LAMMPS, and an anneal on PET-MAD-S 1.6, 6 runs (113 to 114 atoms): 5,667 to 5,821 s each on 4 vCPUs (AMD EPYC).", "r²SCAN+rVV10 relaxation in VASP, 6 runs (113 to 114 atoms): 386 to 1,902 s each on 16 vCPUs (AMD EPYC, Intel Xeon).", "r²SCAN response to a field in VASP, 3 runs (114 atoms): 753 to 1,788 s each on 16 vCPUs (Intel Xeon).", "r²SCAN response to a field in VASP (again, by damped steps, as the Born charges had missed their sum rule), 2 runs (114 atoms): 4,118 to 5,188 s each on 16 vCPUs (AMD EPYC).", "r²SCAN+rVV10 force constants in VASP, 2 runs (114 atoms): 676 to 934 s each on 16 vCPUs (AMD EPYC).", "r²SCAN+rVV10 elastic constants in VASP, 6 runs (113 to 114 atoms): 998 to 1,988 s each on 16 vCPUs (AMD EPYC, Intel Xeon).", "HSE06 levels in VASP, 4 runs (113 to 114 atoms): 87 to 733 s each on 16 vCPUs (AMD EPYC, Intel Xeon).", "r²SCAN optical spectrum in VASP, 4 runs (113 to 114 atoms): 464 to 696 s each on 16 vCPUs (AMD EPYC, Intel Xeon).", "r²SCAN response to a field in VASP (again, by damped steps, as the Born charges had missed their sum rule), with no result: 4,775 s on 16 vCPUs (Intel Xeon).", "r²SCAN response to a field in VASP, with no result: 57 s on 16 vCPUs (Intel Xeon)."]}